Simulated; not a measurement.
{"formula": "Zr2Ni2Ga", "space_group": "P4/mbm", "property": "electric field gradients and quadrupole couplings", "method": {"name": "r²SCAN", "program": "our DFT code", "known_error": "In our tests on 74 crystals, 83 quadrupole couplings of various elements lay typically 10% from the measured ones, and within 25% four times in five, though small ones can be far off."}, "notes": ["The gradients are for atoms at rest. Vzz is the tensor's principal value of largest size. A coupling is the size of eQVzz/h, for the isotope's tabulated quadrupole moment Q (Stone, IAEA, INDC(NDS)-0833, 2021).", "The gradient at Ni is less sure than the known error says. In our repeats of gradients over 0.3 × 10²¹ V/m² that passed our other checks, our DFT code's and VASP's sizes differed by over a quarter at 17 of 48 sites of Ni and 12 of 44 of Ir, against 4% of all others."], "caution": "Some of these results are doubtful; see the notes after them.", "structure": {"cell": {"a": 6.961, "c": 3.312}, "sites": [["Zr", "4g", 0.1747, 0.6747, 0], ["Ni", "4h", 0.3744, 0.8744, 0.5], ["Ga", "2b", 0, 0, 0.5]], "relaxed_in": "r²SCAN", "starting_structure": "a calculated one from the Open Quantum Materials Database"}, "values": {"sites": {"Zr": {"Vzz_1e21_V_per_m2": 5.02, "asymmetry": 0.83, "isotope": "91Zr", "quadrupole_coupling_size_MHz": 21.4, "highest_NQR_line_MHz": 5.81}, "Ni": {"Vzz_1e21_V_per_m2": 6.57, "asymmetry": 0.18, "isotope": "61Ni", "quadrupole_coupling_size_MHz": 25.7, "highest_NQR_line_MHz": 12.9}, "Ga": {"Vzz_1e21_V_per_m2": 6.34, "asymmetry": 0.0, "Vzz_axis": "along c", "isotope": "69Ga", "quadrupole_coupling_size_MHz": 26.2, "highest_NQR_line_MHz": 13.1}}}, "ground_state": {"method": "r²SCAN", "program": "our DFT code", "energy_above_hull_meV_per_atom": 25, "magnetic_order": "none"}, "notes_on_the_results": {"notes": ["By Löwdin's projections, Ga's p orbital along the axis of Vzz holds 0.75 electrons, and the two across it 0.95 each on average. These counts move charge from anions to cations, so they compare only between sites with like neighbours, and to about 0.03 electron. In our tests an imbalance of under 0.2 electron followed the gradient poorly.", "At Zr and Ni, a coarser mesh of k-points may change the gradient by up to a quarter, or by 0.04 × 10²¹ V/m² where it is small.", "Where the asymmetry is near 1, Vzz's sign and axis say little."]}, "run_times": {"this_property": ["Our DFT code, r²SCAN single point with electric field gradients (10 atoms, 2,448 k-points): 22 s on 16 vCPUs (AMD EPYC).", "Our DFT code, r²SCAN single point with electric field gradients (10 atoms, 1,176 k-points): 39 s on 4 vCPUs (AMD EPYC).", "Our DFT code, r²SCAN single point (10 atoms, 500 k-points): 29 s on 4 vCPUs (AMD EPYC).", "Together these used 10 vCPU-minutes."]}}